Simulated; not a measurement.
{"material": "ZrO2 with Sm on 12.5% of the cation sites and compensating vacancies on 3.12% of the O sites, stress-free", "series": ["ZrO2 with 4 X on cation sites and 2 anion vacancies, in a cell of 32 formula units, stress-free: the element X changes", "Fluorite oxides with 4 Sm on cation sites and 2 anion vacancies, in a cell of 32 formula units, stress-free: the host changes", "ZrO2 with 2n Sm on cation sites and n anion vacancies, in a cell of 32 formula units, stress-free: the number n changes"], "method": "Plane-wave PAW DFT in our DFT code, with static nuclei, in a neutral periodic cell of 32 formula units, Zr28Sm4O62. Structures were searched with the learned potential PET-MAD, which also proposed the steps, and relaxed on r²SCAN+rVV10's forces at the k-point (¼, ¼, ¼). Values in r²SCAN, PBEsol and LDA are each relaxed again in that functional, on its own lattice, and HSE06's are single points on the r²SCAN+rVV10 structures. Energies, gaps and charges are taken on four k-points that include Γ, after a search for lower electronic states, which also tries spin in the main method, and in the others if the gap is narrow. A gap is between the last filled and the first empty level there, a defect's included. The smooth cutoff is centred at 570 eV, or 510 eV in HSE06. The cell's edges are free and its angles held, but for the monoclinic phase's own. The polar phase's long axis is a, its polar and spacer layers alternate along b, and its polar axis is c. Space groups are those of the pure oxides. Each phase was tested for a plateau by relaxing its atoms further, towards 0.001 eV/Å, and then its cell if they moved, and any fall of over 0.5 meV per formula unit was kept. The cations are in one fixed quasi-random arrangement. The 4f shell of Sm is held in the core. Coordinations are Hoppe's effective ones, with their weighted bond lengths. PET-MAD tried each compensating vacancy or guest anion on each site in turn, separately in each stress-free phase. With several such vacancies that reaches only a few of their arrangements, so a phase's lowest one may lie several to tens of meV per formula unit under the one that is given. The search for the tetragonal phase leans against forms in which Hf and Zr lose their eighth bond, and of two searches for a sevenfold phase, one that keeps it whole is preferred to one that half collapses. Two cells' levels are lined up by the mean electrostatic potential at their O atoms. There is no vibrational, surface or interface energy.", "known_errors": ["The checks against measurements give mean differences, for r²SCAN+rVV10 unless another method is named. Our marks were set beforehand. A value's is in brackets, and changes between compositions or stresses have to be within 50% of their size, with 80% going the right way.", "The polar phase's lattice constants, against measured ones of HfO2 with Ce, Y or Zr and of ZrO2: 0.6% off on 16 values (mark 1%). This met our marks.", "The HSE06 gap, against a film of Hf0.5Zr0.5O2: 6% too high on 1 value (mark 10%). This met our marks.", "The tetragonal phase's energy over the monoclinic's at 0 K, against the heats of that change in hot HfO2 and ZrO2: 28% too high on 2 values (mark 30%); the change is 98% off. This missed our marks.", "Whether the dopants with which one lab found a high remanent polarisation (Y, La, Sr, Ba, Nd, Sm and Er) favour polar over monoclinic HfO2, at 6.25%, more than those with a low one (Al, Ga, In, Mg, Co and Ni): 42 of 42 pairs go the right way. This met our marks. The order within either group wasn't tested.", "Which way HfO2's phases move with more Y, Sr, Ba, Mg or Ce, against experiment: 5 of 6 go the right way. This met our marks. The wrong one is Mg's.", "Other dopants weren't checked, nor the effects of vacancies or strain.", "VASP's r²SCAN+rVV10 differs by 6% on 23 energies (of 36 meV per formula unit on average).", "In undoped crystals, on 33 energies (of 47 meV per formula unit on average), the differences from the RPA are 6% for r²SCAN+rVV10, 33% for r²SCAN, 13% for PBEsol, 35% for LDA and 50% for HSE06.", "A doped cell's stress-free phases are searched twice, the second time harder. So a lower form may remain.", "Another quasi-random arrangement of the dopants changed 84 energies between phases by 24% on average, and 28 meV per formula unit at most."], "doubts": ["Some of these results are doubtful; see the notes after them."], "energy_over_the_polar_phase_meV_per_formula_unit": {"monoclinic (P2₁/c)": {"r²SCAN+rVV10": -21.8, "r²SCAN": -34.1, "PBEsol": -35.0, "HSE06": -44.8, "methods_agree_on_the_sign": "yes among these, but the polar phase isn't kept in LDA"}, "antipolar orthorhombic (Pbca)": {"r²SCAN+rVV10": -17.9, "r²SCAN": -12.2, "PBEsol": -12.3, "HSE06": -8.1, "methods_agree_on_the_sign": "yes among these, but the polar phase isn't kept in LDA"}, "tetragonal (P4₂/nmc)": {"r²SCAN+rVV10": -56.3, "r²SCAN": -46.8, "PBEsol": -51.2, "HSE06": -44.9, "methods_agree_on_the_sign": "yes among these, but the polar phase isn't kept in LDA"}}, "lowest_of_these": {"r²SCAN+rVV10": "tetragonal", "r²SCAN": "tetragonal", "PBEsol": "tetragonal", "HSE06": "tetragonal or monoclinic (within 2 meV)"}, "r²SCAN+rVV10_over_the_polar_phase_in_two_other_quasi_random_arrangements_searched_once_meV_per_formula_unit": [{"monoclinic": 5.2, "antipolar": -12.8, "tetragonal": -49.7}, {"monoclinic": -0.5, "antipolar": 1.6, "tetragonal": -39.8}], "changes": {"from": "ZrO2, stress-free", "the monoclinic (P2₁/c) phase's energy over the polar phase's, in meV per formula unit": {"r²SCAN+rVV10": 12.4, "r²SCAN": 16.3, "PBEsol": 17.7, "HSE06": 17.9, "methods_agree_on_the_sign": "yes among these, but the polar phase isn't kept in LDA"}, "the antipolar orthorhombic (Pbca) phase's energy over the polar phase's, in meV per formula unit": {"r²SCAN+rVV10": -4.1, "r²SCAN": -2.2, "PBEsol": -1.1, "HSE06": -0.7, "methods_agree_on_the_sign": "too close to tell among these, but the polar phase isn't kept in LDA"}, "the tetragonal (P4₂/nmc) phase's energy over the polar phase's, in meV per formula unit": {"r²SCAN+rVV10": -83.1, "r²SCAN": -77.2, "PBEsol": -77.2, "HSE06": -76.6, "methods_agree_on_the_sign": "yes among these, but the polar phase isn't kept in LDA"}, "the polar phase's gap, in eV": {"r²SCAN+rVV10": -0.45, "r²SCAN": -0.39, "PBEsol": -0.34, "HSE06": -0.47, "methods_agree_on_the_sign": "yes among these, but the polar phase isn't kept in LDA"}, "the polar phase's last filled and first empty levels, in eV": {"HSE06": [0.0, -0.46]}}, "phases": {"polar orthorhombic (Pca2₁)": {"search": "PET-MAD relaxed 283 starts, of which 222 kept this phase, and r²SCAN+rVV10 refined 18.", "r²SCAN+rVV10": {"a_b_c_A": [5.299, 5.117, 5.177], "volume_per_cation_site_A3": 35.1, "by_element": {"Sm": {"coordination": 7.0, "bond_A": 2.355, "bader_charge_e": 2.21}, "Zr": {"coordination": 6.5, "bond_A": 2.138, "bader_charge_e": 2.68}, "O": {"coordination": 3.3, "bond_A": 2.151, "bader_charge_e": -1.35}}, "mean_anion_shifts_from_fluorite_A": {"tetragonal_along_a": 0.308, "polar_along_c": 0.233, "antipolar_along_c": 0.225}, "rms_shift_from_the_pure_phase_A": 0.19}, "r²SCAN": {"a_b_c_A": [5.316, 5.128, 5.189]}, "PBEsol": {"a_b_c_A": [5.284, 5.104, 5.163]}, "gap_eV": {"r²SCAN+rVV10": 3.95, "r²SCAN": 4.01, "PBEsol": 3.53, "HSE06": 5.05}, "lowest_sites_found": [{"what": "anion vacancy", "bonded_sites": ["Zr", "Zr", "Zr"], "nearest_dopant_A": 3.5, "nearest_vacancy_A": 7.0}, {"what": "anion vacancy", "bonded_sites": ["Zr", "Zr", "Zr"], "nearest_dopant_A": 4.4, "nearest_vacancy_A": 7.0}]}, "monoclinic (P2₁/c)": {"search": "PET-MAD relaxed 171 starts, of which 170 kept this phase, and r²SCAN+rVV10 refined 18.", "r²SCAN+rVV10": {"a_b_c_A": [5.338, 5.189, 5.257], "angles_deg": [90.0, 90.0, 98.6], "volume_per_cation_site_A3": 36.0, "by_element": {"Sm": {"coordination": 6.7, "bond_A": 2.335, "bader_charge_e": 2.2}, "Zr": {"coordination": 6.5, "bond_A": 2.137, "bader_charge_e": 2.67}, "O": {"coordination": 3.3, "bond_A": 2.152, "bader_charge_e": -1.35}}}, "r²SCAN": {"a_b_c_A": [5.366, 5.209, 5.261], "angles_deg": [90.0, 90.0, 98.8]}, "PBEsol": {"a_b_c_A": [5.333, 5.186, 5.242], "angles_deg": [90.0, 90.0, 99.1]}, "LDA": {"a_b_c_A": [5.281, 5.145, 5.207], "angles_deg": [90.0, 90.0, 99.0]}, "gap_eV": {"r²SCAN+rVV10": 4.01, "r²SCAN": 4.05, "PBEsol": 3.55, "LDA": 3.52, "HSE06": 5.1}, "last_filled_and_first_empty_levels'_shifts_from_the_polar_phase_eV": {"HSE06": [-0.05, 0.0]}, "lowest_sites_found": [{"what": "anion vacancy", "bonded_sites": ["Sm", "Zr", "Zr"], "nearest_dopant_A": 2.1, "nearest_vacancy_A": 5.5}, {"what": "anion vacancy", "bonded_sites": ["Zr", "Zr", "Zr"], "nearest_dopant_A": 3.6, "nearest_vacancy_A": 5.5}]}, "antipolar orthorhombic (Pbca)": {"search": "PET-MAD relaxed 171 starts, of which 171 kept this phase, and r²SCAN+rVV10 refined 18.", "r²SCAN+rVV10": {"a_b_c_A": [5.252, 5.113, 5.162], "volume_per_cation_site_A3": 34.66, "by_element": {"Sm": {"coordination": 7.0, "bond_A": 2.357, "bader_charge_e": 2.21}, "Zr": {"coordination": 6.5, "bond_A": 2.142, "bader_charge_e": 2.68}, "O": {"coordination": 3.3, "bond_A": 2.156, "bader_charge_e": -1.35}}}, "r²SCAN": {"a_b_c_A": [5.269, 5.124, 5.175]}, "PBEsol": {"a_b_c_A": [5.233, 5.104, 5.149]}, "LDA": {"a_b_c_A": [5.187, 5.07, 5.111]}, "gap_eV": {"r²SCAN+rVV10": 4.12, "r²SCAN": 4.14, "PBEsol": 3.64, "LDA": 3.66, "HSE06": 5.23}, "last_filled_and_first_empty_levels'_shifts_from_the_polar_phase_eV": {"HSE06": [-0.03, 0.15]}, "lowest_sites_found": [{"what": "anion vacancy", "bonded_sites": ["Zr", "Zr", "Zr"], "nearest_dopant_A": 4.3, "nearest_vacancy_A": 2.9}, {"what": "anion vacancy", "bonded_sites": ["Zr", "Zr", "Zr", "Zr"], "nearest_dopant_A": 4.5, "nearest_vacancy_A": 2.9}]}, "tetragonal (P4₂/nmc)": {"search": "PET-MAD relaxed 171 starts, of which 171 kept this phase, and r²SCAN+rVV10 refined 18.", "r²SCAN+rVV10": {"a_b_c_A": [5.149, 5.148, 5.177], "volume_per_cation_site_A3": 34.31, "by_element": {"Sm": {"coordination": 7.8, "bond_A": 2.381, "bader_charge_e": 2.22}, "Zr": {"coordination": 6.7, "bond_A": 2.152, "bader_charge_e": 2.69}, "O": {"coordination": 3.4, "bond_A": 2.172, "bader_charge_e": -1.36}}, "rms_shift_from_the_pure_phase_A": 0.23, "share_of_Hf_and_Zr_with_eight_bonds_of_those_that_vacancies_allow": 0.86}, "r²SCAN": {"a_b_c_A": [5.163, 5.162, 5.193]}, "PBEsol": {"a_b_c_A": [5.134, 5.133, 5.159]}, "LDA": {"a_b_c_A": [5.091, 5.086, 5.108]}, "gap_eV": {"r²SCAN+rVV10": 4.41, "r²SCAN": 4.4, "PBEsol": 3.89, "LDA": 3.92, "HSE06": 5.56}, "last_filled_and_first_empty_levels'_shifts_from_the_polar_phase_eV": {"HSE06": [-0.05, 0.45]}, "lowest_sites_found": [{"what": "anion vacancy", "bonded_sites": ["Zr", "Zr", "Zr", "Zr"], "nearest_dopant_A": 4.2, "nearest_vacancy_A": 6.3}, {"what": "anion vacancy", "bonded_sites": ["Zr", "Zr", "Zr", "Zr"], "nearest_dopant_A": 4.2, "nearest_vacancy_A": 6.3}]}, "non-polar orthorhombic (Pbcn)": {"search": "PET-MAD relaxed 387 starts, of which 0 kept this phase, and r²SCAN+rVV10 refined 2.", "not_found": "In r²SCAN+rVV10 it relaxed to a structure nearer to the tetragonal phase. It ended 0.20 Å rms from the pure tetragonal phase, with 1 atom over 0.7 Å from its sites, and 12% of the way to the antipolar phase. That end lies at -28.2 meV per formula unit from the polar phase."}}, "r²SCAN+rVV10_structure_of_the_polar_phase": {"cell_A": [[10.599, 0.0, 0.0], [0.0, 10.234, 0.0], [0.0, 0.0, 10.354]], "fractional_positions": {"Sm": "0.0058 0.0033 0.0089; 0.2402 0.5080 0.2604; 0.5021 0.5096 0.5054; 0.4916 0.7496 0.7558", "Zr": "0.0190 0.0046 0.4989; 0.0043 0.2354 0.2570; 0.9874 0.2400 0.7525; 0.0144 0.5041 0.9985; 0.0099 0.5051 0.5064; 0.9837 0.7391 0.2522; 0.9830 0.7378 0.7507; 0.2394 0.0031 0.2508; 0.2326 0.0079 0.7508; 0.2663 0.2368 0.9960; 0.2695 0.2391 0.5018; 0.2336 0.5065 0.7542; 0.2615 0.7365 0.0009; 0.2433 0.7445 0.5209; 0.5148 0.0051 0.9963; 0.5306 0.0348 0.5021; 0.4829 0.2397 0.2379; 0.4856 0.2464 0.7514; 0.5172 0.5025 0.9971; 0.4876 0.7425 0.2321; 0.7351 0.0117 0.2469; 0.7371 0.0071 0.7410; 0.7557 0.2340 0.9826; 0.7744 0.2478 0.4916; 0.7250 0.5276 0.2601; 0.7376 0.5059 0.7459; 0.7656 0.7361 0.9917; 0.7631 0.7479 0.5013", "O": "0.1440 0.1438 0.1323; 0.1260 0.1423 0.3804; 0.1379 0.1385 0.6259; 0.1185 0.1455 0.8721; 0.0519 0.4027 0.1731; 0.1736 0.4031 0.4476; 0.0665 0.4048 0.6843; 0.1788 0.4034 0.9313; 0.1241 0.6500 0.1248; 0.1019 0.6439 0.3873; 0.1248 0.6353 0.6329; 0.1141 0.6374 0.8762; 0.0710 0.9079 0.1999; 0.1904 0.9102 0.4277; 0.0755 0.8944 0.6639; 0.1820 0.8946 0.9128; 0.3870 0.1004 0.1210; 0.3800 0.0908 0.3731; 0.3932 0.1204 0.6216; 0.3663 0.1017 0.8713; 0.3328 0.3377 0.1571; 0.4134 0.3401 0.3980; 0.3232 0.3474 0.6703; 0.4320 0.3380 0.9222; 0.3944 0.6052 0.1266; 0.3689 0.6715 0.3853; 0.3608 0.6128 0.6350; 0.3615 0.5985 0.8864; 0.3190 0.8400 0.1802; 0.3282 0.8671 0.6528; 0.4264 0.8401 0.9485; 0.6353 0.1368 0.1156; 0.6266 0.1531 0.3677; 0.6416 0.1544 0.6177; 0.6138 0.1365 0.8669; 0.5962 0.3958 0.1665; 0.6860 0.4061 0.4164; 0.5731 0.4071 0.6889; 0.6815 0.3992 0.9212; 0.6316 0.6466 0.1231; 0.6172 0.6532 0.3656; 0.6454 0.6422 0.6236; 0.6238 0.6284 0.8820; 0.5717 0.9101 0.1727; 0.6654 0.9065 0.4123; 0.5819 0.9200 0.6528; 0.6727 0.8957 0.9075; 0.8730 0.1545 0.1341; 0.8735 0.1037 0.3750; 0.8911 0.1076 0.6232; 0.8569 0.1087 0.8686; 0.9287 0.3487 0.4074; 0.8255 0.3464 0.6634; 0.9254 0.3395 0.9279; 0.8746 0.6005 0.1287; 0.8600 0.6135 0.3796; 0.8842 0.6095 0.6263; 0.8669 0.5973 0.8751; 0.8270 0.8581 0.1587; 0.9261 0.8467 0.4236; 0.8237 0.8465 0.6685; 0.9210 0.8298 0.9136"}}, "notes_on_the_results": {"doubts": ["Of two searches for the stress-free polar phase, before any neutral vacancy was added, the less distorted cell was kept, which lay 19% of the way to another phase or variant. The other, at 44%, was 23 meV per formula unit lower in r²SCAN+rVV10.", "In LDA, the polar phase relaxed to a structure nearer to the tetragonal phase. It ended 0.22 Å rms from the pure tetragonal phase, with 0 atoms over 0.7 Å from its sites, and 14% of the way to the polar phase."]}, "run_times": ["one phase's search with PET-MAD, and its r²SCAN+rVV10 relaxations in our DFT code, 20 runs (94 atoms): 769 to 4,869 s each on 8 vCPUs (AMD EPYC, Intel Xeon).", "tighter r²SCAN+rVV10 relaxations of the phases in our DFT code, 12 runs (94 atoms): 47 to 179 s each on 8 vCPUs (AMD EPYC, Intel Xeon).", "r²SCAN+rVV10 single points in our DFT code, with a search for lower electronic states and Bader charges (94 atoms): 1,714 s on 8 vCPUs (Intel Xeon).", "the phases, bands and saddle relaxed again in r²SCAN, in our DFT code, with steps from PET-MAD (94 atoms): 755 s on 8 vCPUs (Intel Xeon).", "tighter r²SCAN relaxations of the phases in our DFT code (94 atoms): 718 s on 8 vCPUs (Intel Xeon).", "r²SCAN single points in our DFT code, with a search for lower electronic states (94 atoms): 1,116 s on 8 vCPUs (Intel Xeon).", "the phases, bands and saddle relaxed again in PBEsol, in our DFT code, with steps from PET-MAD (94 atoms): 364 s on 8 vCPUs (Intel Xeon).", "tighter PBEsol relaxations of the phases in our DFT code (94 atoms): 184 s on 8 vCPUs (Intel Xeon).", "PBEsol single points in our DFT code, with a search for lower electronic states (94 atoms): 528 s on 8 vCPUs (Intel Xeon).", "the phases, bands and saddle relaxed again in LDA, in our DFT code, with steps from PET-MAD (94 atoms): 601 s on 8 vCPUs (Intel Xeon).", "tighter LDA relaxations of the phases in our DFT code (94 atoms): 159 s on 8 vCPUs (Intel Xeon).", "LDA single points in our DFT code, with a search for lower electronic states (94 atoms): 102 s on 8 vCPUs (AMD EPYC).", "HSE06 single points in our DFT code, with a search for lower electronic states (94 atoms): 2,175 s on 16 vCPUs (Intel Xeon).", "r²SCAN+rVV10 single points in our DFT code, with a search for lower electronic states, 2 runs (94 atoms): 281 to 556 s each on 8 vCPUs (Intel Xeon)."]}